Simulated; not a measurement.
{"formula": "SmAuAl", "space_group": "Pnma", "property": "Bader charges", "method": {"name": "r²SCAN, with Bader's analysis of the density", "program": "our DFT code", "known_error": "In our tests on ten compounds of lanthanides with 4f in the core, our DFT code's charge on the lanthanide was 0.03 to 0.08 e higher than VASP's, and no other element's differed by more."}, "notes": ["A Bader charge is not an oxidation state: in a salt it's usually smaller, and in an alloy it also counts how the atoms share the space.", "Our own script averages the atoms' charges, and gives any maximum of the density on a bond between two like atoms of a non-metal or metalloid to those atoms.", "Electrons between the atoms, as in an electride, count as an atom's unless the density has a maximum there.", "The values leave out spin–orbit coupling.", "The remaining notes are on the crystal's structure and ground state.", "Sm is calculated as trivalent, with its 4f electrons held in the core, so their moment and levels are left out. Its PAW file is pslibrary's, regenerated with an added f projector that was set by agreement with VASP.", "The ground state's values with spin–orbit coupling are our DFT code's without it, plus the changes that VASP finds in r²SCAN, since our DFT code can't add it with our PAW files that hold 4f electrons in the core."], "caution": "The crystal's structure or ground state is in some doubt; see the notes after the results.", "values": {"mean_charges_e": {"Sm": 1.54, "Au": -2.63, "Al": 1.09}, "mean_basin_volumes_Å3": {"Sm": 19.1, "Au": 33.3, "Al": 12.3}}, "structure": {"cell": {"a": 7.373, "b": 4.51, "c": 7.782}, "sites": [["Sm", "4c", 0.0082, 0.25, 0.1967], ["Au", "4c", 0.2924, 0.25, 0.9067], ["Al", "4c", 0.1728, 0.25, 0.5793]], "relaxed_in": "r²SCAN", "starting_structure": "a calculated one from the Materials Project"}, "ground_state": {"method": "r²SCAN", "program": "our DFT code", "energy_above_hull_meV_per_atom": 0, "magnetic_order_without_4f_moments": "none"}, "notes_on_the_results": {"notes": ["The remaining notes are on the crystal's structure and ground state.", "Learned potentials relaxed some other structures of this formula and put them higher, and DFT didn't calculate them, so one may still be lower."]}, "run_times": {"this_property": ["Our DFT code, r²SCAN single point with Bader charges (12 atoms, 350 k-points): 15 s on 16 vCPUs (AMD EPYC)."]}}